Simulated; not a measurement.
{"formula": "LaMnO3", "space_group": "C2/c", "property": "electric field gradients and quadrupole couplings", "method": {"name": "r²SCAN+U (U = 1.7 eV on Mn)", "program": "dft", "known_error": "In our tests on 74 crystals, none a known magnet or with a U, 83 quadrupole couplings lay typically 10% from the measured ones, but small ones can be far off, and in four salts with nearly degenerate d orbitals Fe's Mössbauer splittings were mostly 1.6 to 3 times too large."}, "notes": ["The gradients are for atoms at rest. Vzz is the tensor's principal value of largest size. A coupling is the size of eQVzz/h, for the isotope's tabulated quadrupole moment Q (Stone, IAEA, INDC(NDS)-0833, 2021). A site's number counts its element's sites in the structure's order.", "The gradients are those of the magnetic state, whose order, uneven filling of the orbitals or slight distortion can give a site a gradient or an asymmetry that the structure's symmetry forbids. Where it makes a site's atoms differ, the largest is given. An NQR line leaves out the hyperfine field of that order, which would split it.", "The remaining notes are on the crystal's structure and ground state.", "r²SCAN+U can choose the wrong magnetic order, or give one to a crystal that really has none."], "caution": "Some of these results are doubtful; see the notes after them.", "structure": {"cell": {"a": 9.54, "b": 5.587, "c": 5.522, "beta": 124.75}, "sites": [["La", "4e", 0, 0.2429, 0.25], ["Mn", "4c", 0.25, 0.25, 0], ["O", "4e", 0, 0.672, 0.25], ["O", "8f", 0.2072, 0.0016, 0.697]], "relaxed_in": "r²SCAN+U (U = 1.7 eV on Mn)", "starting_structure": "a calculated one from the Open Quantum Materials Database"}, "values": {"sites": {"La": {"Vzz_1e21_V_per_m2": -10.4, "asymmetry": 0.68, "isotope": "139La", "quadrupole_coupling_size_MHz": 51.7, "highest_NQR_line_MHz": 10.5}, "Mn": {"Vzz_1e21_V_per_m2": 0.81, "asymmetry": 0.99, "isotope": "55Mn", "quadrupole_coupling_size_MHz": 6.43, "highest_NQR_line_MHz": 1.7}, "O1": {"Vzz_1e21_V_per_m2": 5.99, "asymmetry": 0.26, "isotope": "17O", "quadrupole_coupling_size_MHz": 3.71, "highest_NQR_line_MHz": 1.1}, "O2": {"Vzz_1e21_V_per_m2": 5.94, "asymmetry": 0.06, "isotope": "17O", "quadrupole_coupling_size_MHz": 3.68, "highest_NQR_line_MHz": 1.1}}}, "ground_state": {"method": "r²SCAN+U", "program": "dft", "energy_above_hull_meV_per_atom": 0, "magnetic_order": "ferromagnetic"}, "notes_on_the_results": {"notes": ["By Löwdin's projections, Mn's d orbitals hold 5.07 electrons, and dxy + dx²−y² − (dxz + dyz)/2 − dz² is +0.09, with z along the axis of Vzz. These counts move charge from anions to cations, so they compare only between sites with like neighbours, and to about 0.03 electron. A positive imbalance makes Vzz more positive, but uneven p orbitals, which aren't counted, often outweigh it.", "At La, O1 and O2, a coarser mesh of k-points may change the gradient by up to a quarter, or by 0.04 × 10²¹ V/m² where it is small.", "Where the asymmetry is near 1, Vzz's sign and axis say little.", "The remaining notes are on the crystal's structure and ground state.", "The electrons with a U may settle in several states, and this is the lowest that a search found in this cell.", "The crystal comes out as a metal with its U, which suits insulators: a U favours moments, and an order of charges or orbitals that would open a gap can be missed.", "r²SCAN+U can leave a compound of trivalent Mn without a gap, and in another magnetic order, where the real one is an insulating antiferromagnet.", "The search for its ground state included starts in which octahedra of Mn had been given a Jahn–Teller distortion, and the lowest state came from those. Other distortions weren't searched for, so the crystal may be unstable against one.", "Its competing phases had fewer starts in their searches, so one with Mn may have a lower state too, which would raise the energy above the hull."]}, "run_times": {"this_property": ["r²SCAN+U single point with electric field gradients, 2 runs (10 atoms, spin-polarised): 74 s (1,536 k-points) and 2.1 min (15×15×15 k-mesh) on 16 vCPUs (Intel Xeon).", "r²SCAN+U single point (10 atoms, 9×9×9 k-mesh, spin-polarised): 58 s on 16 vCPUs (Intel Xeon).", "Together these used 70 vCPU-minutes."]}}